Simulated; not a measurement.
{"formula": "HfZr2NbN", "space_group": "P4/mmm", "property": "orbital make-up of the electronic states", "method": {"name": "r²SCAN, with Löwdin's projections of the states", "program": "our DFT code", "known_error": "In our tests on 61 crystals, our DFT code and VASP agreed within 0.05 eV on a centre and 1 point on a share nine times in ten, but another choice of orbitals often changes a share by 10 to 60% of itself, and typically moves a centre by 0.1 eV, or by 0.3 for an early metal's d and 0.7 for a metal's p."}, "notes": ["Our DFT code projects the states on free atoms' orbitals, made orthogonal by Löwdin's method, and our own script averages over energy, so counts and shares are approximate.", "A shell's centre is the mean energy of the middle 80% of its filled states, over all its element's atoms, and its marks are the means around their 10% and 90% points. Its count includes its share of the bonds, so a formally empty shell has one too.", "What a shell has below the lowest energy that is counted, as in the 2s bands of N, O and F, is left out, so its count can be short.", "Energies are from the Fermi level, and states are counted down to −12 eV. A shell may have gaps between its marks, so its centre is a mean and needn't be a level. Weight in a distant band can pull a mark far out, and the centre too.", "Densities of states are of both spins, and are converged to about 5%, except beside narrow peaks and in dips. Those at the Fermi level are averaged over about 0.1 eV, so beside a steep edge they take in its tail.", "The rest of the states lies in shells that aren't named, such as most elements' outer s, or in no orbital, as between the atoms. Most metals' empty p shells aren't projected on, so their neighbours' counts and shares take in part of that weight.", "These states are calculated without spin–orbit coupling, which would split Hf 5d."], "values": {"filled_shells": {"Hf 5d": {"electrons_per_atom": 2.7, "centre_eV": -2.07, "lower_mark_eV": -5.1, "upper_mark_eV": -0.5}, "Zr 4d": {"electrons_per_atom": 2.9, "centre_eV": -1.92, "lower_mark_eV": -5.0, "upper_mark_eV": -0.5}, "Nb 4d": {"electrons_per_atom": 4.3, "centre_eV": -1.27, "lower_mark_eV": -2.5, "upper_mark_eV": -0.3}, "N 2p": {"electrons_per_atom": 4.1, "centre_eV": -4.82, "lower_mark_eV": -6.1, "upper_mark_eV": -3.0}}, "states_at_the_fermi_level_per_eV_per_atom": 0.56, "mean_states_per_eV_per_atom_in_ranges_from_the_fermi_level": {"−1.5 to 0 eV": 0.96, "−0.3 to 0 eV": 0.64, "0 to 0.3 eV": 0.53, "0 to 1.5 eV": 0.77}, "shares_at_the_fermi_level_percent": {"Zr 4d": 34, "Nb 4d": 32, "Hf 5d": 16, "N 2p": 1, "the rest": 17}, "states_at_the_fermi_level_per_eV_per_atom_of_its_element": {"Hf 5d": 0.44, "Zr 4d": 0.48, "Nb 4d": 0.91, "N 2p": 0.029}}, "structure": {"cell": {"a": 4.525, "c": 4.395}, "sites": [["Hf", "1a", 0, 0, 0], ["Zr", "2e", 0, 0.5, 0.5], ["Nb", "1c", 0.5, 0.5, 0], ["N", "1b", 0, 0, 0.5]], "relaxed_in": "r²SCAN", "starting_structure": "a calculated one from the Alexandria database"}, "ground_state": {"method": "r²SCAN", "program": "our DFT code", "energy_above_hull_meV_per_atom": 76, "magnetic_order": "none"}, "notes_on_the_results": {"notes": ["Within 1.5 eV of the Fermi level the density of states, per eV and atom and averaged over about 0.1 eV, is highest (1.16) at the lower end of that range. Within 1.5 eV of the Fermi level it is lowest (0.48) at +0.40 eV."]}, "run_times": {"this_property": ["Our DFT code, r²SCAN single point with density of states (5 atoms, 8×8×8 k-mesh, 15×15×15 k-mesh for the density of states): 29 s on 4 vCPUs (Intel Xeon)."]}}